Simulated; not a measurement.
{"formula": "C9H10N2O", "space_group": "P-1", "property": "orbital make-up of the electronic states", "method": {"name": "r²SCAN+rVV10, with Löwdin's projections of the states", "program": "our DFT code", "known_error": "In our tests on 61 crystals, our DFT code and VASP agreed within 0.05 eV on a centre and 1 point on a share nine times in ten, but another choice of orbitals often changes a share by 10 to 60% of itself, and typically moves a centre by 0.1 eV, or by 0.3 for an early metal's d and 0.7 for a metal's p."}, "notes": ["Our DFT code projects the states on free atoms' orbitals, made orthogonal by Löwdin's method, and our own script averages over energy, so counts and shares are approximate.", "A shell's centre is the mean energy of the middle 80% of its filled states, over all its element's atoms, and its marks are the means around their 10% and 90% points. Its count includes its share of the bonds, so a formally empty shell has one too.", "Energies are from the valence-band top, and states are counted down to −12 eV. A shell may have gaps between its marks, so its centre is a mean and needn't be a level. Weight in a distant band can pull a mark far out, and the centre too.", "The shares of the highest filled and the lowest empty state are means over any states that are degenerate with them. Those within 0.3 eV can differ, since a flatter band nearby can outweigh that state.", "The rest of the states lies in shells that aren't named, such as most elements' outer s, or in no orbital, as between the atoms.", "The remaining notes are on the crystal's structure and ground state.", "In a crystal of molecules, the gap in r²SCAN+rVV10 was typically 35 to 45% narrower than by G₀W₀ in our tests."], "caution": "Some of these results are doubtful; see the notes after them.", "structure": {"cell": {"a": 7.109, "b": 8.029, "c": 8.185, "alpha": 61.07, "beta": 67.19, "gamma": 86.29}, "sites": [["C", "2i", -0.0055, 0.4339, 0.3207], ["C", "2i", 0.0111, 0.2634, 0.3097], ["C", "2i", 0.119, 0.6031, 0.1599], ["C", "2i", 0.152, 0.2606, 0.1404], ["C", "2i", 0.1818, 0.0885, 0.1155], ["C", "2i", 0.2597, 0.6039, 0.9831], ["C", "2i", 0.3706, 0.2118, 0.5332], ["C", "2i", 0.4192, 0.4721, 0.7898], ["C", "2i", 0.4861, 0.6668, 0.6854], ["H", "2i", 0.0932, 0.8671, 0.5652], ["H", "2i", 0.1198, 0.5709, 0.5424], ["H", "2i", 0.0699, 0.9659, 0.2495], ["H", "2i", 0.1111, 0.7366, 0.1629], ["H", "2i", 0.1648, 0.1131, -0.0214], ["H", "2i", 0.2665, 0.3007, 0.5833], ["H", "2i", 0.277, 0.0979, 0.5484], ["H", "2i", 0.3372, 0.0527, 0.0978], ["H", "2i", 0.4505, -0.014, 0.7209], ["H", "2i", 0.461, 0.3622, 0.7475], ["O", "2i", 0.4821, 0.1283, 0.6585], ["N", "2i", 0.2736, 0.4311, 0.9797], ["N", "2i", 0.39, 0.747, 0.8047]], "relaxed_in": "r²SCAN+rVV10", "starting_structure": "a measured one from the Crystallography Open Database"}, "values": {"filled_shells": {"C 2p": {"electrons_per_atom": 2.7, "centre_eV": -5.45, "lower_mark_eV": -9.4, "upper_mark_eV": -1.4}, "H 1s": {"electrons_per_atom": 0.6, "centre_eV": -6.05, "lower_mark_eV": -9.6, "upper_mark_eV": -3.3}, "O 2p": {"electrons_per_atom": 4.7, "centre_eV": -3.74, "lower_mark_eV": -8.0, "upper_mark_eV": -1.3}, "N 2p": {"electrons_per_atom": 3.4, "centre_eV": -5.28, "lower_mark_eV": -10.5, "upper_mark_eV": -1.5}}, "shares_within_0.3_eV_of_the_valence_band_top_percent": {"C 2p": 78, "N 2p": 18, "H 1s": 2, "O 2p": 1, "the rest": 1}, "shares_within_0.3_eV_of_the_conduction_band_bottom_percent": {"C 2p": 77, "N 2p": 12, "H 1s": 5, "O 2p": 1, "the rest": 5}, "shares_of_the_highest_filled_state_percent": {"C 2p": 79, "N 2p": 18, "H 1s": 2, "O 2p": 1, "the rest": 1}, "shares_of_the_lowest_empty_state_percent": {"C 2p": 78, "N 2p": 10, "H 1s": 5, "O 2p": 1, "the rest": 6}}, "ground_state": {"method": "r²SCAN+rVV10", "program": "our DFT code", "energy_above_hull_meV_per_atom": 176, "magnetic_order": "none"}, "notes_on_the_results": {"notes": ["What a shell has below the lowest energy that is counted, as in the 2s bands of N, O and F, is left out, so its count can be short. That limit may run through a band here, so the marks and centres of N 2p may depend on it.", "The remaining notes are on the crystal's structure and ground state.", "Its volume ends 8% smaller than in the measured structure from which it began. The calculation leaves out thermal and zero-point expansion."]}, "run_times": {"this_property": ["Our DFT code, r²SCAN+rVV10 single point with density of states (44 atoms, 4×4×4 k-mesh, 648-point k-mesh for the density of states): 3.0 min on 16 vCPUs (Intel Xeon)."]}}